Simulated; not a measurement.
{"formula": "KZn2(BO3)Cl2", "space_group": "R32", "property": "orbital make-up of the electronic states", "method": {"name": "r²SCAN, with Löwdin's projections of the states", "program": "our DFT code", "known_error": "In our tests on 61 crystals, our DFT code and VASP agreed within 0.05 eV on a centre and 1 point on a share nine times in ten, but another choice of orbitals often changes a share by 10 to 60% of itself, and typically moves a centre by 0.1 eV, or by 0.3 for an early metal's d and 0.7 for a metal's p."}, "notes": ["Our DFT code projects the states on free atoms' orbitals, made orthogonal by Löwdin's method, and our own script averages over energy, so counts and shares are approximate.", "A shell's centre is the mean energy of the middle 80% of its filled states, over all its element's atoms, and its marks are the means around their 10% and 90% points. Its count includes its share of the bonds, so a formally empty shell has one too.", "What a shell has below the lowest energy that is counted, as in the 2s bands of N, O and F, is left out, so its count can be short.", "In our tests against measurement (in arXiv:1505.05245 and arXiv:2007.11150), r²SCAN put the d states of Zn and Cd 1.6 to 3.2 eV too high.", "Energies are from the valence-band top, and states are counted down to −12 eV, or −17 for K 3p and Zn 3d. A shell may have gaps between its marks, so its centre is a mean and needn't be a level. Weight in a distant band can pull a mark far out, and the centre too.", "The shares of the highest filled and the lowest empty state are means over any states that are degenerate with them. Those within 0.3 eV can differ, since a flatter band nearby can outweigh that state.", "The remaining notes are on the crystal's structure and ground state.", "The gap in r²SCAN is typically 20 to 30% too narrow, by our tests."], "caution": "Some of these results are doubtful; see the notes after them.", "structure": {"cell": {"a": 4.948, "c": 26.383}, "sites": [["K", "3a", 0, 0, 0], ["Zn", "6c", 0, 0, 0.1944], ["B", "3b", 0, 0, 0.5], ["O", "9e", 0.2774, 0, 0.5], ["Cl", "6c", 0, 0, 0.2798]], "relaxed_in": "r²SCAN", "starting_structure": "a calculated one from the Materials Project"}, "values": {"filled_shells": {"K 3p": {"electrons_per_atom": 6.0, "centre_eV": -11.67, "lower_mark_eV": -11.7, "upper_mark_eV": -11.6}, "Zn 3d": {"electrons_per_atom": 9.9, "centre_eV": -4.14, "lower_mark_eV": -5.4, "upper_mark_eV": -1.9}, "B 2p": {"electrons_per_atom": 1.0, "centre_eV": -4.45, "lower_mark_eV": -6.2, "upper_mark_eV": -2.0}, "O 2p": {"electrons_per_atom": 5.2, "centre_eV": -3.07, "lower_mark_eV": -6.5, "upper_mark_eV": -0.5}, "Cl 3p": {"electrons_per_atom": 5.7, "centre_eV": -1.4, "lower_mark_eV": -3.3, "upper_mark_eV": -0.7}}, "shares_within_0.3_eV_of_the_valence_band_top_percent": {"O 2p": 75, "Zn 3d": 16, "Cl 3p": 7, "the rest": 2}, "shares_within_0.3_eV_of_the_conduction_band_bottom_percent": {"Cl 3p": 3, "O 2p": 2, "the rest": 95}, "shares_of_the_highest_filled_state_percent": {"O 2p": 78, "Zn 3d": 16, "Cl 3p": 4, "the rest": 2}, "shares_of_the_lowest_empty_state_percent": {"Cl 3p": 2, "O 2p": 1, "the rest": 97}}, "ground_state": {"method": "r²SCAN", "program": "our DFT code", "energy_above_hull_meV_per_atom": 0, "magnetic_order": "none"}, "notes_on_the_results": {"notes": ["The highest energy at which K 3p holds most of the states is −11.55 eV, and the next band begins 4.50 eV above that.", "The rest of the states lies in shells that aren't named, such as most elements' outer s, or in no orbital, as between the atoms. At the conduction-band bottom it is so large that the named shells are a poor description. Most metals' empty p shells aren't projected on, so their neighbours' counts and shares take in part of that weight."]}, "run_times": {"this_property": ["Our DFT code, r²SCAN single point with density of states (9 atoms, 6×6×6 k-mesh, 13×13×13 k-mesh for the density of states): 20 s on 16 vCPUs (AMD EPYC)."]}}